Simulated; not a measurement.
{"formula": "RbNaAu2Se2", "space_group": "Amm2", "property": "band gap", "method": {"name": "HSE06, without phonons or spin–orbit coupling, but for the values that name the coupling", "program": "dft", "known_error": "In our tests on 150 semiconductors to which it gave 1 to 4 eV, HSE06 missed the measured gap by 0.3 eV on average, and was up to about 1 eV too narrow in ionic ones."}, "notes": ["HSE06's band edges were sought on its k-mesh, at points where the ground state's bands lie at or near their edges, and where its own levels pointed to a narrower gap. So a place that symmetry doesn't fix is usually taken from those bands, and is only rough.", "The change that spin–orbit coupling makes to the gap is from HSE06 made self-consistent with it.", "In our tests on 16 gaps under 4 eV, HSE06 with the coupling was 0.2 eV narrower than measured on average, and it can be 1 eV narrower in an ionic crystal.", "Coordinates of k are in the reciprocal axes of the conventional cell."], "values": {"band_gap_eV": 2.36, "gap_type": "indirect", "valence_top_at": "zone-boundary point k = (0, 0, 1)", "conduction_bottom_at": "near k = (0, 0, 0.11)", "least_direct_gap_eV": 2.84, "least_direct_gap_at": "near k = (0, 0, 0.22)", "band_gap_with_spin_orbit_eV": 2.24, "least_direct_gap_with_spin_orbit_eV": 2.73}, "structure": {"cell": {"a": 6.272, "b": 6.328, "c": 8.655}, "sites": [["Rb", "2a", 0, 0, 0], ["Na", "2b", 0.5, 0, 0.32], ["Au", "4c", 0.2417, 0, 0.6163], ["Se", "2a", 0, 0, 0.3923], ["Se", "2b", 0.5, 0, 0.8252]], "relaxed_in": "r²SCAN+rVV10", "starting_structure": "a calculated one from the Open Quantum Materials Database"}, "ground_state": {"method": "r²SCAN+rVV10", "program": "dft", "energy_above_hull_meV_per_atom": 50, "band_gap_eV": 1.86, "band_gap_with_spin_orbit_eV": 1.74, "magnetic_order": "none"}, "run_times": {"this_property": ["HSE06 single point with band energies, 2 runs (6 atoms): 10 s (3×3×3 k-mesh, bands at 3 k-points) and 36 s (64 k-points, bands at 2 k-points) on 16 vCPUs (Intel Xeon).", "HSE06+SOC single point with band energies (6 atoms, 3×3×3 k-mesh, bands at 3 k-points): 2.0 min on 16 vCPUs (Intel Xeon).", "Together these used 44 vCPU-minutes."]}}